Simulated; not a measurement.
{"formula": "TlCl", "space_group": "Pm-3m", "property": "a first look at the mean thermal expansion and, from orthorhombic up, each axis's", "method": {"name": "quasi-harmonic phonons in a learned potential, starting from the crystal as relaxed in r²SCAN+rVV10", "program": "the learned potential PET-OMat", "settings": {"potential": "PET-OMat"}, "in_general": "The potential, not DFT, relaxes the crystal, whose phonons are calculated with it pulled and pushed. Grüneisen's relation gives the expansion, at the volume of 0 K. A potential's phonons can change erratically with strain. Which axis expands most is often wrong. The potential gives the forces and stresses. Our own scripts relax the crystal and take its compliance and force constants by finite differences, phonopy interpolates those, and the scripts sum over the modes."}, "caution": "Some of these results are doubtful; see the notes after them.", "values": {"mean_linear_thermal_expansion_at_300_K_by_a_learned_potential_in_10⁻⁶/K": null, "mean_linear_thermal_expansion_from_300_to_1000_K_by_a_learned_potential_in_10⁻⁶/K": null, "mean_Grüneisen_parameter_at_300_K_by_a_learned_potential": null, "thermal_pressure_coefficient_at_300_K_by_a_learned_potential_in_MPa/K": null, "Reuss_bulk_modulus_at_300_K_by_a_learned_potential_in_GPa": null, "heat_capacity_at_constant_pressure_at_300_K_by_a_learned_potential_in_J/(K·mol_of_atoms)": null, "thermal_expansion_along_a_at_300_K_by_a_learned_potential_in_10⁻⁶/K": null, "thermal_expansion_along_b_at_300_K_by_a_learned_potential_in_10⁻⁶/K": null, "thermal_expansion_along_c_at_300_K_by_a_learned_potential_in_10⁻⁶/K": null}, "structure": {"cell": {"a": 3.794}, "sites": [["Tl", "1a", 0, 0, 0], ["Cl", "1b", 0.5, 0.5, 0.5]], "relaxed_in": "r²SCAN+rVV10", "starting_structure": "a measured one from the Crystallography Open Database"}, "notes_on_the_results": {"notes": ["Thermal expansion, quasi-harmonic to first order, in the learned potential PET-OMat, which learned PBE: not settled, since on a structure that the potential relaxed and DFT didn't, the crystal's phonons, averaged over its pulls and pushes, have an imaginary mode of 16i cm⁻¹ at q = (0.47, 0.47, 0.03), which has 100% of its kinetic energy on Tl. It may be unstable, or turn so under a slight strain, but a potential can also invent such a mode. Here q is in the reciprocal axes of the conventional cell.", "Structure as PET-OMat, and not DFT, relaxed it: {\"group\": \"Pm-3m\", \"cell\": {\"a\": 3.898}, \"sites\": [[\"Tl\", \"1a\", 0, 0, 0], [\"Cl\", \"1b\", 0.5, 0.5, 0.5]]} Neighbours: Tl has 8 Cl at 3.38 Å [TlCl₈ cube]. Cl has 8 Tl at 3.38 Å. The shortest Tl–Tl distance is 3.90 Å."]}, "run_times": {"this_calculation": ["The learned potential PET-OMat, relaxation (2 atoms): 8 s on 4 vCPUs (AMD EPYC).", "The learned potential PET-OMat, relaxation, and quasi-harmonic phonons in supercells (2-atom unit cell): 23 s on 4 vCPUs (AMD EPYC).", "Together these used 2.1 vCPU-minutes."]}}